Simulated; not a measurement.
{"formula": "Pu2P3N7", "space_group": "P2_12_12", "property": "relaxed structure and formation energy", "method": {"name": "r²SCAN", "program": "dft", "known_error": "On compounds of Pa to Cm in our tests, with or without rVV10, it missed over 50 measured formation enthalpies by 0.07 to 0.08 eV per atom and 147 volumes by 2.2% on average."}, "notes": ["A learned potential took the relaxation's first steps, and DFT finished it. No distortion of lower symmetry was looked for, except any that an order of spins or orbitals brings, so the crystal may be unstable against one.", "The values with spin–orbit coupling rest on a further run, with no atom moved and the spins started along c. All the others leave it out. With Pa to Cm we haven't tested the coupling's effect on the formation energy against measurement, and it can differ much between functionals and between programs.", "The hull is built from a list of measured and predicted phases of these elements, in the same method. Most of those were relaxed by a learned potential and then loosely by DFT, which in a few left the potential's cell as it was.", "In our tests the cohesive energies of Th to Cm missed by up to 1 eV per atom.", "The density takes Pu's mass number as 244.", "A label such as P1 counts that element's sites, in the structure's order.", "A partly filled 5f shell has several states in r²SCAN, and a calculation can end in one that is up to 0.1 eV per atom above the lowest, with another gap and another ranking of the magnetic orders. An order of the 5f electrons can distort a crystal far more here than it really does: in our tests it strained a cubic one by 3.5%.", "The moments on plutonium are the spins alone, without the orbital moment, which opposes the spin and is usually as large or larger. The real moments on plutonium, and their order, may be quite different, or they may vanish. With five 5f electrons plutonium's real moment is about 1 μB at most, and with six it is zero, so a larger spin here doesn't mean a larger real moment.", "Plutonium has no stable isotope, so this crystal is radioactive.", "With spin–orbit coupling a gap in r²SCAN is usually too narrow, so it needn't be nearer the real one than the gap without.", "r²SCAN can choose the wrong magnetic order, or give one to a crystal that really has none."], "caution": "Some of these results are doubtful; see the notes after them.", "structure": {"cell": {"a": 7.415, "b": 7.459, "c": 5.206}, "sites": [["Pu", "4c", 0.1765, 0.3504, 0.0066], ["P", "2a", 0, 0, 0.4943], ["P", "4c", 0.141, 0.6417, 0.5295], ["N", "2b", 0, 0.5, 0.6611], ["N", "4c", 0.0815, 0.8356, 0.6733], ["N", "4c", 0.1438, 0.6417, 0.2266], ["N", "4c", 0.166, 0.082, 0.3165]], "relaxed_in": "r²SCAN", "before_relaxation": {"source": "a guess, made by putting other elements into another crystal's structure, and relaxing or resizing it with learned potentials", "space_group": "P-42_1m", "cell": {"a": 7.436, "c": 5.192}, "sites": [["Pu", "4e", 0.1653, 0.6653, 0.494], ["P", "2a", 0, 0, 0], ["P", "4e", 0.3587, 0.8587, 0.0307], ["N", "2c", 0, 0.5, 0.8381], ["N", "4e", 0.3569, 0.8569, 0.7273], ["N", "8f", 0.0821, 0.1653, 0.8221]]}}, "values": {"formation_energy_eV_per_atom": -1.122, "energy_above_hull_meV_per_atom": 0, "cohesive_energy_eV_per_atom": 5.3, "band_gap_eV": 0.69, "gap_is_direct": false, "least_direct_gap_eV": 0.71, "density_g_per_cm3": 7.83, "volume_Å3_per_atom": 12.0, "magnetic_order": "ferromagnetic", "kind_of_order_is_decided_in_this_method": false, "net_moment_μB_per_formula_unit": 10.0, "formation_energy_with_spin_orbit_eV_per_atom": -1.108, "band_gap_with_spin_orbit_eV": 0.56, "dimensions_of_bonding": 3, "is_polar": false, "nearest_neighbours_Å": {"P–N": 1.58, "Pu–N": 2.38}, "neighbours": {"Pu": "8 N at 2.38 to 2.93 Å [distorted PuN₈ square antiprism]", "P1 and P2": "4 N at 1.58 to 1.70 Å", "N1 and N4": "2 P at 1.64 to 1.70 Å (117 to 131° apart) and 2 Pu at 2.49 to 2.68 Å", "N2": "2 P at 1.65 and 1.69 Å (119° apart) and 2 Pu at 2.45 and 2.93 Å", "N3": "1 P at 1.58 Å and 3 Pu (1 at 2.38, 1 at 2.47 and 1 at 2.64 Å)"}, "shortest_distances_of_other_pairs_Å": {"Pu–P": 3.18, "Pu–Pu": 3.44}, "lowest_mixture_of_other_formulas": [{"formula": "PuPN3", "space_group": "Cmcm", "share_of_atoms": 0.833, "formation_energy_eV_per_atom": -1.21, "structure_is_by_analogy": true}, {"formula": "P3N5", "space_group": "C2/c", "share_of_atoms": 0.133, "formation_energy_eV_per_atom": -0.421, "structure_is_from": "the Materials Project"}, {"formula": "P", "share_of_atoms": 0.033}], "energy_above_that_mixture_meV_per_atom": -57}, "notes_on_the_results": {"notes": ["The crystal's relaxation began in space group P-42_1m with 24 atoms in the primitive cell, and didn't keep that symmetry.", "Through its 8 N, Pu shares a face with 1 Pu, edges with 4 Pu and 3 P, and corners with 7 P. Through its 4 N, P1 shares corners with 8 Pu and 4 P (P–N–P 117 to 119°). Through its 4 N, P2 shares edges with 3 Pu, and corners with 3 Pu and 3 P (P–N–P 117 to 131°).", "The formation energy is relative to distorted δ-Pu (not its usual form, antiferromagnetic in r²SCAN, unlike the real metal), black P (measured enthalpies usually start from red P or else from white P, which lies higher) and N₂ molecules.", "Another structure of this formula, one built by analogy with a form of Ho₂P₃N₇, in space group P-42_1m, lies 4 meV per atom above the crystal, which counts as a tie, and has nearly the same volume.", "The magnetic order is undecided, since an order that lay near or below parallel spins in rougher runs has no final run on this structure.", "The band gap is indirect, from a point near k = (0, 0.2, 0) to the zone-boundary point k = (0, 0.5, 0). At their nearest, the two edges' k-points lie 0.25 Å⁻¹ apart. Both edges of the gap belong to the majority spin. The least direct gap within one spin lies at a point near k = (0, 0.4, 0). r²SCAN puts the filled 5f levels of plutonium too high and the empty ones too low, so the real gap may be much wider than r²SCAN's. Here k is in the reciprocal axes of the conventional cell.", "Spin–orbit coupling changes the gap by at most a third, and on average narrows the direct gaps by under a third of the least one, so the bands are taken not to be inverted by it."]}, "run_times": {"relaxation_and_ground_state": ["The learned potential PET-OMat, first guess at the structure, which DFT may not use (24 atoms): 9 s on 4 vCPUs (AMD EPYC).", "r²SCAN single point, 7 runs (24 atoms, spin-polarised): from 54 s (48 k-points, light settings) to 93 s (45 k-points) on 4 vCPUs, summing to 8.2 min.", "r²SCAN single point, 20 runs (spin-polarised): from 29 s to 4.5 min (both of those: 48 atoms, 24 k-points, light settings) on 16 vCPUs, summing to 26 min.", "r²SCAN relaxation, 4 runs (24 atoms, 72 k-points, spin-polarised): from 3.0 min (7 steps) to 12 min (12 steps) on 16 vCPUs, summing to 28 min.", "r²SCAN single point with band energies, 3 runs (24 atoms, spin-polarised): from 84 s (128 k-points, bands at 29 k-points) to 2.5 min (128 k-points, bands at 112 k-points) on 16 vCPUs, summing to 5.5 min.", "r²SCAN+SOC single point with band energies, 2 runs (24 atoms, 48 k-points): 5.4 min (bands at 22 k-points) and 28 min (with a search for the band edges over many further k-points) on 16 vCPUs.", "Together these used 25 vCPU-hours."]}}